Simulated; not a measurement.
{"formula": "TiNbSnB", "space_group": "P-6m2", "property": "relaxed structure and formation energy", "method": {"name": "r²SCAN", "program": "dft", "known_error": "On alloys and other crystals with few anions or none in our tests, it missed measured formation enthalpies by 0.05 eV per atom and volumes by 1.5% on average. Its competing phases and elements may have used any of our builds. Put on one zero, their energies agreed within 0.13 meV per atom in nine of ten, but about one magnetic run in fifty ended in another state."}, "notes": ["A learned potential took the relaxation's first steps, and DFT finished it. No distortion of lower symmetry was looked for, except any that an order of spins or orbitals brings, so the crystal may be unstable against one.", "The values with spin–orbit coupling rest on a further run, with no atom moved. All the others leave it out.", "The hull is built from a list of measured and predicted phases of these elements, in the same method. Most of those were relaxed by a learned potential and then loosely by DFT, which in a few left the potential's cell as it was.", "In our tests the cohesive energies of 22 transition metals missed by 0.4 eV per atom on average, and a compound carries its elements' errors in proportion.", "The states at the Fermi level are averaged over about 0.1 eV.", "A label such as Sn1 counts that element's sites, in the structure's order.", "Our list of phases has no other structure of this formula, so none was compared.", "r²SCAN puts grey tin, the reference for Sn, about 0.1 eV per atom too far below white tin, the metal (against the real difference in Mehl et al., arXiv:2010.07168). So a metal's formation energy can be about 0.1 eV too high for each Sn atom, as our fit to measured intermetallics also finds, with a wide scatter. That changes its energy above the hull only where elemental Sn is a competing phase."], "values": {"formation_energy_eV_per_atom": -0.537, "energy_above_hull_meV_per_atom": 72, "cohesive_energy_eV_per_atom": 5.68, "band_gap_eV": 0.0, "states_at_fermi_level_per_eV_per_atom": 0.35, "unenhanced_sommerfeld_coefficient_mJ_per_K2_per_mol_of_atoms": 0.82, "density_g_per_cm3": 6.96, "volume_Å3_per_atom": 16.12, "magnetic_order": "none", "formation_energy_with_spin_orbit_eV_per_atom": -0.537, "band_gap_with_spin_orbit_eV": 0.0, "states_at_fermi_level_with_spin_orbit_per_eV_per_atom": 0.35, "dimensions_of_bonding": 3, "is_polar": false, "nearest_neighbours_Å": {"Ti–B": 2.21, "Nb–B": 2.26, "Nb–Sn": 2.97, "Ti–Sn": 2.97}, "neighbours": {"Ti": "3 B at 2.21 Å, 3 Sn at 2.97 Å, 3 Nb at 3.06 Å and 6 Ti at 3.26 Å", "Nb": "3 B at 2.26 Å, 3 Sn at 2.97 Å, 3 Ti at 3.06 Å and 6 Nb at 3.26 Å", "Sn1": "6 Nb at 2.97 Å and 6 Sn at 3.26 Å [anticuboctahedron]", "Sn2": "6 Ti at 2.97 Å and 6 Sn at 3.26 Å [anticuboctahedron]", "B": "3 Ti at 2.21 Å and 3 Nb at 2.26 Å [BTi₃Nb₃ octahedron, angles 86 to 95°]"}, "lowest_mixture_of_other_formulas": [{"formula": "NbB", "space_group": "Cmcm", "share_of_atoms": 0.5, "formation_energy_eV_per_atom": -0.851, "structure_is_from": "the Materials Project"}, {"formula": "Ti6Sn5", "space_group": "P6_3/mmc", "share_of_atoms": 0.344, "formation_energy_eV_per_atom": -0.397, "structure_is_from": "the Materials Project"}, {"formula": "Ti2Sn3", "space_group": "Cmce", "share_of_atoms": 0.156, "formation_energy_eV_per_atom": -0.303, "structure_is_from": "the Materials Project"}], "energy_above_that_mixture_meV_per_atom": 72}, "structure": {"cell": {"a": 3.259, "c": 14.018}, "sites": [["Ti", "2g", 0, 0, 0.3363], ["Nb", "2h", "1/3", "2/3", 0.1643], ["Sn", "1a", 0, 0, 0], ["Sn", "1d", "1/3", "2/3", 0.5], ["B", "2i", "2/3", "1/3", 0.2532]], "relaxed_in": "r²SCAN", "before_relaxation": {"source": "a calculated one from the Open Quantum Materials Database", "space_group": "P-6m2", "cell": {"a": 3.264, "c": 14.072}, "sites": [["Ti", "2g", 0, 0, 0.3375], ["Nb", "2h", "1/3", "2/3", 0.1652], ["Sn", "1a", 0, 0, 0], ["Sn", "1d", "1/3", "2/3", 0.5], ["B", "2i", "2/3", "1/3", 0.2545]]}}, "notes_on_the_results": {"notes": ["The formation energy is relative to ω-Ti (lower in r²SCAN than its usual form), bcc Nb, grey Sn and α-rhombohedral B.", "No lower state came from starting with parallel or opposed spins."]}, "run_times": {"relaxation_and_ground_state": ["The learned potential PET-MAD, first guess at the structure, which DFT may not use (8 atoms): 13 s on 4 vCPUs (Intel Xeon).", "r²SCAN single point, 10 runs (8 atoms): from 9 s (363 k-points, light settings) to 21 s (363 k-points, spin-polarised, light settings) on 4 vCPUs (AMD EPYC), summing to 2.5 min.", "r²SCAN single point, 3 runs (16 atoms, spin-polarised, light settings): from 15 s (242 k-points) to 23 s (288 k-points) on 16 vCPUs, summing to 54 s.", "r²SCAN relaxation (8 atoms, 432 k-points, 5 steps): 25 s on 4 vCPUs (AMD EPYC).", "r²SCAN relaxation (8 atoms, 900 k-points, 4 steps): 12 s on 16 vCPUs (AMD EPYC).", "r²SCAN single point with band energies (8 atoms, 432 k-points, bands at 150 k-points): 27 s on 4 vCPUs (AMD EPYC).", "r²SCAN single point with density of states (8 atoms, 162 k-points, 1,296-point k-mesh for the density of states): 23 s on 4 vCPUs (AMD EPYC).", "r²SCAN+SOC single point with density of states (8 atoms, 162 k-points, 1,296-point k-mesh for the density of states): 13 s on 16 vCPUs (AMD EPYC).", "Together these used 37 vCPU-minutes."]}}